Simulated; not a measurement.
{"formula": "Rb3UI2Cl6", "space_group": "C2/m", "property": "Bader charges", "method": {"name": "r²SCAN+U (U = 1 eV on uranium), with Bader's analysis of the density", "program": "our DFT code", "known_error": "In our tests on over 100 crystals, our DFT code's and VASP's mean charges of an element differed by 0.01 e in the median, and by about 0.3 e at most, in perchlorates, where our DFT code's match a calculation with all the electrons."}, "notes": ["A Bader charge is not an oxidation state: in a salt it's usually smaller, and in an alloy it also counts how the atoms share the space.", "Our own script averages the atoms' charges, and gives any maximum of the density on a bond between two like atoms of a non-metal or metalloid to those atoms.", "The values leave out spin–orbit coupling.", "The remaining notes are on the crystal's structure and ground state.", "The ground state's moments on uranium are the spins alone, without the orbital moments that spin–orbit coupling brings. The real moments on uranium, and their order, may be quite different, or they may vanish.", "The ground state's two gaps alone don't show whether spin–orbit coupling has inverted the bands.", "In our tests on UO₂, CeO₂ and CeF₃, the gap in r²SCAN+U was about 1 to 3 eV too narrow (against the measured gaps in Chen and Kaltsoyannis, J. Phys. Chem. C 126, 11426, 2022; Lukens et al., Chemical Science, 2023; and Itoh et al., Journal of Luminescence, 2009).", "With spin–orbit coupling a gap in r²SCAN+U is usually too narrow, unless the bands are inverted, so it needn't be nearer the real one than the gap without.", "r²SCAN+U can choose the wrong magnetic order, or give one to a crystal that really has none."], "caution": "The crystal's structure or ground state is in some doubt; see the notes after the results.", "values": {"mean_charges_e": {"Rb": 0.87, "U": 2.53, "I": -0.78, "Cl": -0.6}, "mean_basin_volumes_Å3": {"Rb": 31.2, "U": 17.5, "I": 63.8, "Cl": 34.5}}, "structure": {"cell": {"a": 17.856, "b": 9.263, "c": 5.801, "beta": 90.07}, "sites": [["Rb", "2a", 0, 0, 0], ["Rb", "4f", 0.25, 0.25, 0.5], ["U", "2d", 0, 0.5, 0.5], ["I", "4i", 0.1983, 0, 0.9627], ["Cl", "4i", 0.3845, 0, 0.2495], ["Cl", "8j", 0.0633, 0.302, 0.2644]], "relaxed_in": "r²SCAN+U (U = 1 eV on uranium)", "starting_structure": "a calculated one from the Alexandria database"}, "ground_state": {"method": "r²SCAN+U", "program": "our DFT code", "energy_above_hull_meV_per_atom": 86, "magnetic_order": "ferromagnetic", "kind_of_order_is_decided_in_this_method": false}, "notes_on_the_results": {"notes": ["The basins leave out 7% of the cell, where the density is under 0.001 electrons per bohr³.", "The remaining notes are on the crystal's structure and ground state.", "The magnetic order is undecided, since the lowest states are too close to rank with confidence."]}, "run_times": {"this_property": ["Our DFT code, r²SCAN+U single point with Bader charges (12 atoms, 96 k-points, spin-polarised): 33 s on 16 vCPUs (Intel Xeon)."]}}